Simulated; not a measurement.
{"subject": "A step of wet etching: the Si–N bond of Si(OH)₃–NHCH₃, attacked in water by H₃PO₄, with 3 further water molecules", "context": "The cluster is a free molecule that stands for one site of SiCN, with no lattice to hold it. The etchant is met in hot phosphoric acid. Clusters and etchants are crossed systematically, so this needn't be a workable etch, and one step's rate isn't a film's etch rate.", "cluster_smiles": "C[NH:2][Si:1](O)(O)O", "etchant_smiles": "[OH:3]P(O)(O)=O", "numbered_atoms": "1 is the centre, 2 leaves it, and 3 or an atom like it attacks. Protons on N, O, S and halogens are free to move, so the names are of the starting forms.", "total_charge": 0, "method": {"search": "A learned potential (OrbMol-v2), with a correction for the solvent that we fitted to DFT, searched at random for the complexes, intermediates and saddles, with protons passing directly or by way of the other molecules. It kept only paths on which the named etchant breaks the named bond, though a water may bind the centre too, and which leave the cluster's other bonds whole. So an attack by another of the molecules, on another bond or on a capping group may be faster. Most of that search ran on a quicker network that we taught to copy the potential, which then refined the lowest. All structures are closed shells, so no path by way of radicals, or of the solid's own electrons and holes, was searched.", "structures_and_vibrations": "B3LYP-D4 in PySCF, in a C-PCM continuum of water with SMD's radii (but at least 2 Å for metals), then converged the lowest candidates, followed each saddle downhill to both its ends by relaxations in short steps, and gave the vibrations, by differences of its forces. Its basis is def2-SVP on H to F, and def2-TZVP on heavier atoms without the main groups' f functions, with diffuse functions on N, chalcogens and halogens. Every structure, vibration and energy here is from DFT or beyond. ", "energies": "Final energies are single points by PySCF, in the def2-TZVPD basis with density fitting, in SMD's continuum of water at 25 °C, with SMD18's radii for Br and I and at least 2 Å for each metal. Elements past Kr have def2's scalar-relativistic core potentials, and there is no other relativity, no spin–orbit coupling and no counterpoise correction. The second continuum is C-PCM, with 1.2 times the van der Waals radii (1.32 Å for H, and at least 2.4 Å for metals) and no surface tensions. The values in a vacuum are on the same structures. There most ions with two or more negative charges don't bind their last electrons, which only the basis holds in. CCSD(T) is a composite estimate of its basis limit in a vacuum, with ωB97M-V's solvation energy added: Hartree–Fock in quadruple zeta, MP2's correlation extrapolated from triple and quadruple zeta (both by PySCF), and Psi4's DLPNO-CCSD(T) less its local MP2 in triple zeta, with its normal cut-offs, but for a tight one on pairs and looser ones on triples. The bases are jun-cc-pV(n+d)Z for H, B to F and Al to Cl, cc-pwCVnZ for the d block, and aug-cc-pwCVnZ less its highest diffuse shell for the heavier p block, with core potentials from Cu on. The d block's outer cores and the heavier p block's d shells are correlated, and other cores are frozen. On 14 small reactions of ours, the local approximation was 0.014 eV (0.6% of their mean size) from canonical CCSD(T) on average, and at most 0.04 eV (3%), and bound every complex a little too weakly.", "charges_and_bond_orders": "Charges, Wiberg's bond orders (both in intrinsic atomic orbitals) and frontier levels are ωB97M-V's in SMD. Atoms are numbered by their lines in that point's own structure, and angles are in degrees.", "free_energies": "A free energy adds to each method's energy the zero-point and thermal terms of a rigid rotor and harmonic oscillator, with Grimme's free-rotor entropy for soft modes, at 1 mol/L. Each state is the lowest arrangement that was found for it, with no symmetry number or entropy of conformers, so values are for one bond. Changes of conformer and of hydrogen bonds, the moves of protons away from an intermediate's centre or within the reactants' and products' complexes, and a metal's uptake of water are all taken to be fast.", "barriers_and_rates": "The barrier is the largest rise in free energy along the path, from the separate reactants, their complex, or any intermediate that is reached before that rise's top. B3LYP-D4, with estimated thermal terms, judges which minima off the path are so reached. But where such a minimum seemed deep enough to raise the barrier, and its way in lay within about 30 kJ/mol of that top, ωB97M-V at 25 °C settles it for all methods. Every method's barrier is along the path that is lowest by ωB97M-V, which needn't be its own lowest. Rates are Eyring's, with no tunnelling or recrossing. The continuum is that of pure water at 25 °C at every temperature, which is a rough stand-in for a hot or concentrated bath, and its own entropy is counted in the energy. Bringing molecules together costs a gas's entropy here, so a barrier from the separate reactants probably grows too fast with temperature, by roughly 15 kJ/mol in 100 K, and these rates give no reliable activation energy."}, "known_errors": "These calculations missed their check against measurements, in every method. On 31 measured rates of molecules in water, ωB97M-V's barriers are 13 kJ/mol (17%) off on average, which is over a hundredfold in rate. It orders 49 of 53 clearly different pairs of molecules' rates rightly, but its differences are about as far off as the measured ones are large. Against 19 etch rates of Si, Ge and their compounds, each taken as one site's barrier, it's 27 kJ/mol (30%) off, and orders only 16 of 21 clear pairs rightly, so it doesn't predict selectivities. Its 22 activation energies are 30 kJ/mol (51%) too low on average. No molecule tested an oxidation, fluoride's attack on Si, or any bond of Si or Ge but Si–O, and nothing tested HfO₂, ZrO₂, a low-k film or any III–V compound but AlN. For Si–N bonds, ωB97M-V's barriers are 38 kJ/mol (40%) too low on average against six etch rates of silicon nitride, and they wrongly make it faster than silica in dilute HF. In our own tests, three new searches in place of the one, with an earlier and less thorough way of following them up, moved 102 barriers by 4 kJ/mol (6%) on average, 13 of them by over 10, and by at most 26. Converging and vibrating the structures again in a triple-zeta basis on every atom moved 21 smaller cases' barriers by 1.2 kJ/mol (1.4%) on average, and by at most 4. The forces leave out the grid's response. Adding it, on a finer grid, moved 34 structures' free energies by 0.3 kJ/mol on average (0.4% of a typical barrier), and by at most 3.", "separate_reactants": {"about": "The zero of every level is the cluster alone at 1 mol/L, and the etchant together with its waters at 1 mol/L, each in the continuum.", "cluster": {"centre": "Si3", "centre's_charge": 1.91, "centre's_neighbours": [{"atoms": "Si3–N2", "group": "NH(C), which leaves", "length_ang": 1.69, "bond_order": 0.82, "charge": -0.9, "hydrogen_bonds_accepted": 0}, {"atoms": "Si3–O4", "group": "OH", "length_ang": 1.644, "bond_order": 0.73, "charge": -0.92, "hydrogen_bonds_accepted": 0, "angle_from_the_leaving_atom": 107}, {"atoms": "Si3–O5", "group": "OH", "length_ang": 1.65, "bond_order": 0.72, "charge": -0.92, "hydrogen_bonds_accepted": 0, "angle_from_the_leaving_atom": 118}, {"atoms": "Si3–O6", "group": "OH", "length_ang": 1.647, "bond_order": 0.74, "charge": -0.92, "hydrogen_bonds_accepted": 0, "angle_from_the_leaving_atom": 109}], "highest_filled_eV": -9.259, "lowest_empty_eV": 0.706}, "etchant_with_its_waters": {"molecules": "H₃PO₄ + 3 H₂O", "highest_filled_eV": -11.023, "imaginary_modes_counted_as_real_per_cm": ["14i"]}}, "mechanism": "associative: the centre takes a new group, and the bond breaks afterwards", "lowest_path_found": [{"point": "the reactants' complex", "molecules": "SiCH₈NO₃⁺ + H₂PO₄⁻ + 3 H₂O", "free_energy_at_25_C_kJ_per_mol": {"ωB97M-V": -17.5, "PBE0-D3(BJ)": -27.7, "r²SCAN-D4": -31.5, "LC-ωPBE-D3(BJ)": -19.7, "ωB97M-V in C-PCM": -20.6}, "energy_without_thermal_terms_by_ωB97M-V_kJ_per_mol": -95.0, "centre": "Si3", "centre's_charge": 1.93, "centre's_neighbours": [{"atoms": "Si3–N2", "group": "NH₂(C), which leaves", "length_ang": 1.834, "bond_order": 0.53, "charge": -0.67, "hydrogen_bonds_accepted": 0}, {"atoms": "Si3–O4", "group": "OH", "length_ang": 1.61, "bond_order": 0.81, "charge": -0.93, "hydrogen_bonds_accepted": 0, "angle_from_the_leaving_atom": 105}, {"atoms": "Si3–O5", "group": "OH", "length_ang": 1.606, "bond_order": 0.83, "charge": -0.93, "hydrogen_bonds_accepted": 0, "angle_from_the_leaving_atom": 106}, {"atoms": "Si3–O6", "group": "OH", "length_ang": 1.622, "bond_order": 0.79, "charge": -0.9, "hydrogen_bonds_accepted": 0, "angle_from_the_leaving_atom": 108}]}, {"point": "saddle 1", "what": "Between the two ends of its descents, Si3–O11 forms.", "unstable_mode_per_cm": "54i", "that_mode_mostly_changes": ["Si3–O11"], "free_energy_at_25_C_kJ_per_mol": {"ωB97M-V": -5.4, "PBE0-D3(BJ)": -8.3, "r²SCAN-D4": -16.1, "LC-ωPBE-D3(BJ)": -3.8, "ωB97M-V in C-PCM": -8.7}, "energy_without_thermal_terms_by_ωB97M-V_kJ_per_mol": -85.8, "centre": "Si3", "centre's_charge": 1.9, "centre's_neighbours": [{"atoms": "Si3–N2", "group": "NH₂(C), which leaves", "length_ang": 1.841, "bond_order": 0.54, "charge": -0.64, "hydrogen_bonds_accepted": 0}, {"atoms": "Si3–O4", "group": "OH", "length_ang": 1.63, "bond_order": 0.77, "charge": -0.92, "hydrogen_bonds_accepted": 0, "angle_from_the_leaving_atom": 100}, {"atoms": "Si3–O5", "group": "OH", "length_ang": 1.613, "bond_order": 0.82, "charge": -0.93, "hydrogen_bonds_accepted": 0, "angle_from_the_leaving_atom": 100}, {"atoms": "Si3–O6", "group": "OH", "length_ang": 1.611, "bond_order": 0.81, "charge": -0.92, "hydrogen_bonds_accepted": 0, "angle_from_the_leaving_atom": 100}, {"atoms": "Si3–O11", "group": "O(P)", "length_ang": 2.824, "bond_order": 0.07, "charge": -1.04, "hydrogen_bonds_accepted": 2, "angle_from_the_leaving_atom": 168}]}, {"point": "intermediate 1", "what": "an adduct", "molecules": "SiCH₁₀PNO₇ + 3 H₂O", "free_energy_at_25_C_kJ_per_mol": {"ωB97M-V": -39.2, "PBE0-D3(BJ)": -38.1, "r²SCAN-D4": -45.2, "LC-ωPBE-D3(BJ)": -38.6, "ωB97M-V in C-PCM": -40.9}, "energy_without_thermal_terms_by_ωB97M-V_kJ_per_mol": -123.7, "centre": "Si3", "centre's_charge": 1.85, "centre's_neighbours": [{"atoms": "Si3–N2", "group": "NH₂(C), which leaves", "length_ang": 1.958, "bond_order": 0.42, "charge": -0.62, "hydrogen_bonds_accepted": 0}, {"atoms": "Si3–O4", "group": "OH", "length_ang": 1.666, "bond_order": 0.71, "charge": -0.92, "hydrogen_bonds_accepted": 0, "angle_from_the_leaving_atom": 87}, {"atoms": "Si3–O5", "group": "OH", "length_ang": 1.656, "bond_order": 0.74, "charge": -0.93, "hydrogen_bonds_accepted": 0, "angle_from_the_leaving_atom": 88}, {"atoms": "Si3–O6", "group": "OH", "length_ang": 1.658, "bond_order": 0.73, "charge": -0.93, "hydrogen_bonds_accepted": 0, "angle_from_the_leaving_atom": 86}, {"atoms": "Si3–O11", "group": "O(P)", "length_ang": 1.841, "bond_order": 0.47, "charge": -0.97, "hydrogen_bonds_accepted": 1, "angle_from_the_leaving_atom": 177}]}, {"point": "saddle 2", "what": "Between the two ends of its descents, Si3–N2 breaks and H21 moves from O6 to N2.", "unstable_mode_per_cm": "68i", "that_mode_mostly_changes": ["N2–Si3"], "free_energy_at_25_C_kJ_per_mol": {"ωB97M-V": -9.8, "PBE0-D3(BJ)": -9.5, "r²SCAN-D4": -17.2, "LC-ωPBE-D3(BJ)": -4.6, "ωB97M-V in C-PCM": -18.0}, "energy_without_thermal_terms_by_ωB97M-V_kJ_per_mol": -81.5, "centre": "Si3", "centre's_charge": 1.93, "centre's_neighbours": [{"atoms": "Si3–N2", "group": "NH₂(C), which leaves", "length_ang": 2.809, "bond_order": 0.1, "charge": -0.69, "hydrogen_bonds_accepted": 0}, {"atoms": "Si3–O4", "group": "OH", "length_ang": 1.622, "bond_order": 0.79, "charge": -0.93, "hydrogen_bonds_accepted": 0, "angle_from_the_leaving_atom": 76}, {"atoms": "Si3–O5", "group": "OH", "length_ang": 1.648, "bond_order": 0.72, "charge": -0.88, "hydrogen_bonds_accepted": 1, "angle_from_the_leaving_atom": 78}, {"atoms": "Si3–O6", "group": "OH", "length_ang": 1.633, "bond_order": 0.76, "charge": -0.9, "hydrogen_bonds_accepted": 0, "angle_from_the_leaving_atom": 78}, {"atoms": "Si3–O9", "group": "O(P)", "length_ang": 1.673, "bond_order": 0.63, "charge": -0.98, "hydrogen_bonds_accepted": 0, "angle_from_the_leaving_atom": 177}]}, {"point": "the products' complex", "molecules": "SiH₄PO₇⁻ + CH₆N⁺ + 3 H₂O", "free_energy_at_25_C_kJ_per_mol": {"ωB97M-V": -80.6, "PBE0-D3(BJ)": -86.7, "r²SCAN-D4": -90.6, "LC-ωPBE-D3(BJ)": -82.4, "ωB97M-V in C-PCM": -82.5}, "energy_without_thermal_terms_by_ωB97M-V_kJ_per_mol": -154.7, "centre": "Si3", "centre's_charge": 1.95, "centre's_neighbours": [{"atoms": "Si3–N2", "group": "NH₃(C), which leaves", "length_ang": 4.372, "bond_order": 0, "charge": -0.47, "hydrogen_bonds_accepted": 0}, {"atoms": "Si3–O4", "group": "OH", "length_ang": 1.62, "bond_order": 0.8, "charge": -0.94, "hydrogen_bonds_accepted": 0}, {"atoms": "Si3–O5", "group": "OH", "length_ang": 1.641, "bond_order": 0.72, "charge": -0.88, "hydrogen_bonds_accepted": 1}, {"atoms": "Si3–O6", "group": "OH", "length_ang": 1.636, "bond_order": 0.76, "charge": -0.91, "hydrogen_bonds_accepted": 0}, {"atoms": "Si3–O11", "group": "O(P)", "length_ang": 1.632, "bond_order": 0.7, "charge": -1.0, "hydrogen_bonds_accepted": 0}]}], "barrier": {"at_25_C_kJ_per_mol": {"ωB97M-V": 29.5, "PBE0-D3(BJ)": 28.6, "r²SCAN-D4": 28.0, "LC-ωPBE-D3(BJ)": 34.0, "ωB97M-V in C-PCM": 22.9}, "range_over_the_methods_kJ_per_mol": 11.1, "that_range_as_percent_of_ωB97M-V's_barrier": 38, "by_ωB97M-V_it_runs": "from intermediate 1 to saddle 2", "its_parts_by_ωB97M-V_kJ_per_mol": {"energy_in_a_vacuum": 8.0, "the_continuum": 34.1, "zero_point_energy": -10.2, "thermal_enthalpy": 1.4, "minus_T_times_entropy": -3.9}, "the_same_rise_by_the_structures'_B3LYP-D4_kJ_per_mol": 21.9}, "rates": [{"celsius": 25, "barrier_by_ωB97M-V_kJ_per_mol": 29.5, "log10_of_the_rate_per_second_with_1_mol_per_L_of_etchant": {"ωB97M-V": 7.6, "PBE0-D3(BJ)": 7.8, "r²SCAN-D4": 7.9, "LC-ωPBE-D3(BJ)": 6.8, "ωB97M-V in C-PCM": 8.8}}, {"celsius": 80, "barrier_by_ωB97M-V_kJ_per_mol": 29.1, "log10_of_the_rate_per_second_with_1_mol_per_L_of_etchant": {"ωB97M-V": 8.6, "PBE0-D3(BJ)": 8.7, "r²SCAN-D4": 8.8, "LC-ωPBE-D3(BJ)": 7.9, "ωB97M-V in C-PCM": 9.5}}, {"celsius": 160, "barrier_by_ωB97M-V_kJ_per_mol": 28.6, "log10_of_the_rate_per_second_with_1_mol_per_L_of_etchant": {"ωB97M-V": 9.5, "PBE0-D3(BJ)": 9.6, "r²SCAN-D4": 9.7, "LC-ωPBE-D3(BJ)": 9.0, "ωB97M-V in C-PCM": 10.3}}], "other_minima": [{"point": "intermediate 2", "what": "an adduct", "molecules": "SiCH₁₀PNO₇ + 3 H₂O", "free_energy_at_25_C_kJ_per_mol": {"ωB97M-V": -12.5, "PBE0-D3(BJ)": -13.1, "r²SCAN-D4": -20.0, "LC-ωPBE-D3(BJ)": -14.7, "ωB97M-V in C-PCM": -10.0}, "energy_without_thermal_terms_by_ωB97M-V_kJ_per_mol": -97.3, "centre": "Si3", "centre's_charge": 1.87, "centre's_neighbours": [{"atoms": "Si3–N2", "group": "NH₂(C), which leaves", "length_ang": 1.921, "bond_order": 0.46, "charge": -0.62, "hydrogen_bonds_accepted": 0}, {"atoms": "Si3–O4", "group": "OH", "length_ang": 1.65, "bond_order": 0.74, "charge": -0.91, "hydrogen_bonds_accepted": 0, "angle_from_the_leaving_atom": 88}, {"atoms": "Si3–O5", "group": "OH₂", "length_ang": 1.898, "bond_order": 0.43, "charge": -0.72, "hydrogen_bonds_accepted": 0, "angle_from_the_leaving_atom": 179}, {"atoms": "Si3–O6", "group": "OH", "length_ang": 1.648, "bond_order": 0.75, "charge": -0.91, "hydrogen_bonds_accepted": 0, "angle_from_the_leaving_atom": 90}, {"atoms": "Si3–O9", "group": "O(P)", "length_ang": 1.657, "bond_order": 0.65, "charge": -1.0, "hydrogen_bonds_accepted": 0, "angle_from_the_leaving_atom": 90}]}], "net_reaction": {"about": "That bond's reaction with the neutral reagent, between separate molecules in the continuum with no explicit water, each at 1 mol/L but for water, which is pure. Against eight measured equilibria, ωB97M-V's net reactions are 28 kJ/mol (109%) too favourable for the four in which HF replaces a borate's OH, and 6 (47%) off on average for the rest.", "smiles": "CN[Si](O)(O)O + O=P(O)(O)O >> CN + O=P(O)(O)O[Si](O)(O)O", "free_energy_at_25_C_kJ_per_mol": {"ωB97M-V": -43.8, "PBE0-D3(BJ)": -42.0, "r²SCAN-D4": -46.0, "LC-ωPBE-D3(BJ)": -42.0, "CCSD(T)": -45.4, "ωB97M-V in C-PCM": -45.3}, "energy_without_thermal_terms_by_ωB97M-V_kJ_per_mol": -52.8}, "other_saddles_or_held_points": {"about": "These are the structures' own B3LYP-D4 energies, with no thermal terms, above the reactants' complex. None is on the paths above.", "list": [{"between": ["intermediate 2", "intermediate 1"], "is_a_saddle": true, "energy_kJ_per_mol": 17.5, "changing_bonds_ang": ["O–H 1.24", "O–H 1.49", "O–H 1.04", "O–H 1.17"]}, {"between": ["the products' complex", "intermediate 2"], "is_a_saddle": true, "energy_kJ_per_mol": 52.0, "changing_bonds_ang": ["N–Si 2.62", "O–H 1.49", "O–H 1.38", "O–H 1.04", "O–H 1.09"]}]}, "starts_in_the_search": 10873, "series": ["Si(OH)₃ bound to N, in which what changes is the group that leaves", "Si(OH)₃–NHCH₃ with each etchant"], "structures_ang": {"the separate cluster": ["C -0.299 1.884 -0.171", "N -0.556 0.583 0.443", "Si 0.152 -0.886 -0.002", "O -0.042 -1.040 -1.627", "O 1.776 -1.067 0.225", "O -0.544 -2.091 0.879", "H 0.009 1.751 -1.219", "H 0.500 2.450 0.342", "H -1.209 2.506 -0.171", "H -0.964 0.646 1.374", "H 0.567 -1.616 -2.111", "H 2.122 -0.992 1.127", "H -1.512 -2.130 0.911"], "the reactants' complex": ["C -3.301 -0.168 0.624", "N -1.967 0.233 1.164", "Si -0.846 -1.122 1.684", "O -0.647 -2.029 0.368", "O 0.435 -0.400 2.330", "O -1.572 -1.964 2.864", "O -0.475 1.451 -0.811", "P 0.097 0.665 -1.964", "O 1.457 1.327 -2.458", "O -0.832 0.807 -3.259", "O 0.278 -0.816 -1.743", "O 1.405 1.742 1.192", "O 3.355 0.948 -0.627", "O 2.716 -1.665 -0.763", "H -3.863 0.734 0.354", "H -3.851 -0.736 1.385", "H -3.148 -0.791 -0.266", "H -1.456 0.777 0.416", "H -0.312 -1.591 -0.475", "H 0.864 0.414 1.908", "H -2.200 -2.670 2.645", "H -2.101 0.894 1.940", "H 2.212 1.258 -1.800", "H -1.125 1.716 -3.446", "H 2.220 1.524 0.688", "H 0.721 1.813 0.484", "H 4.283 1.175 -0.793", "H 3.298 -0.045 -0.613", "H 2.524 -2.059 0.102", "H 1.833 -1.423 -1.132"], "saddle 1": ["C -3.668 2.222 -0.665", "N -2.912 2.118 0.624", "Si -1.446 1.004 0.641", "O -2.150 -0.406 0.225", "O -0.988 1.153 2.180", "O -0.524 1.718 -0.471", "O 2.646 0.018 0.912", "P 1.523 -0.908 1.582", "O 2.283 -2.267 1.896", "O 1.087 -0.313 2.893", "O 0.416 -1.118 0.572", "O 1.266 -1.865 -1.832", "O 1.768 0.789 -1.507", "O 3.044 -3.414 -0.374", "H -2.990 2.591 -1.443", "H -4.504 2.919 -0.532", "H -4.044 1.229 -0.935", "H -2.613 3.062 0.908", "H -1.490 -1.129 0.259", "H -0.213 0.619 2.535", "H 0.311 1.339 -0.854", "H 2.399 0.360 0.010", "H 2.615 -2.731 1.066", "H 0.821 -1.660 -0.962", "H -3.562 1.825 1.366", "H 0.588 -2.259 -2.401", "H 1.645 -0.104 -1.910", "H 2.259 1.329 -2.145", "H 2.478 -2.932 -1.023", "H 3.956 -3.190 -0.615"], "intermediate 1": ["C -3.840 1.486 1.254", "N -2.730 1.741 0.305", "Si -1.090 0.682 0.444", "O -2.021 -0.665 0.138", "O -0.908 1.257 1.986", "O -0.522 1.583 -0.826", "O 2.813 0.388 0.466", "P 1.727 -0.362 1.335", "O 2.215 -1.847 1.488", "O 1.568 0.258 2.679", "O 0.416 -0.376 0.502", "O 0.897 -1.718 -1.973", "O 1.938 0.806 -1.967", "O 2.876 -3.088 -0.693", "H -4.173 0.447 1.149", "H -4.681 2.162 1.046", "H -3.484 1.650 2.278", "H -3.082 1.635 -0.651", "H -1.542 -1.504 0.178", "H -0.087 0.982 2.448", "H 0.354 1.354 -1.199", "H 2.550 0.568 -0.491", "H 2.506 -2.325 0.636", "H 0.516 -1.386 -1.133", "H -2.458 2.727 0.373", "H 0.158 -2.091 -2.477", "H 1.664 -0.083 -2.288", "H 2.463 1.219 -2.670", "H 2.216 -2.689 -1.311", "H 3.743 -2.813 -1.027"], "saddle 2": ["C 0.598 -2.655 -3.092", "N 0.669 -2.824 -1.635", "Si -0.369 -0.640 -0.205", "O 0.844 0.001 -1.071", "O 0.087 -1.649 1.014", "O -1.670 -1.118 -1.069", "O 0.682 1.817 2.046", "P -0.779 1.618 1.839", "O -1.063 0.608 0.667", "O -1.559 1.091 3.088", "O -1.572 2.918 1.487", "O -0.996 -1.384 3.550", "O 1.678 2.498 -0.387", "O -0.489 4.199 -0.481", "H 0.929 -1.641 -3.360", "H 1.215 -3.379 -3.654", "H -0.445 -2.766 -3.431", "H 1.642 -2.749 -1.331", "H 1.165 0.917 -0.867", "H 0.487 -2.494 0.761", "H -1.531 -1.895 -1.628", "H 2.612 2.730 -0.497", "H 1.534 2.342 0.579", "H -1.341 0.124 3.344", "H -0.309 -1.503 4.225", "H -0.562 -1.607 2.693", "H 0.340 3.676 -0.604", "H 0.371 -3.770 -1.382", "H -1.179 3.451 0.706", "H -0.991 4.085 -1.303"], "the products' complex": ["C 1.162 -2.631 1.285", "N 2.034 -1.652 0.596", "Si -1.904 0.034 -0.275", "O -2.667 1.373 -0.777", "O -1.504 -0.867 -1.586", "O -2.767 -0.816 0.824", "O -0.457 2.318 2.035", "P 0.397 1.522 1.094", "O 0.727 2.455 -0.152", "O 1.639 0.873 1.634", "O -0.472 0.324 0.453", "O -2.819 3.225 1.129", "O 1.173 -1.229 -2.090", "O 2.197 1.307 -2.003", "H 1.441 -2.679 2.345", "H 0.122 -2.299 1.192", "H 1.283 -3.618 0.821", "H 1.788 -1.573 -0.414", "H -2.835 2.088 -0.098", "H -2.189 -1.219 -2.174", "H -3.706 -0.989 0.654", "H -1.958 2.957 1.550", "H 3.022 -1.924 0.656", "H 1.938 -0.689 1.013", "H 1.353 -1.815 -2.839", "H -3.497 3.060 1.802", "H 1.310 2.021 -0.852", "H 0.192 -1.165 -2.017", "H 1.874 0.376 -2.085", "H 3.122 1.232 -1.723"], "intermediate 2": ["C -2.139 1.237 -1.826", "N -0.834 0.551 -2.001", "Si -0.352 -0.828 -0.754", "O 1.025 -1.058 -1.635", "O 0.149 -2.207 0.450", "O -1.765 -1.614 -1.070", "O 1.978 0.619 1.318", "P 0.538 0.967 1.584", "O -0.385 0.279 0.478", "O -0.028 0.641 2.936", "O 0.291 2.523 1.317", "O -1.080 -1.862 2.728", "O 2.648 -1.943 1.117", "O 0.870 2.911 -1.291", "H -2.192 1.651 -0.812", "H -2.234 2.050 -2.558", "H -2.954 0.518 -1.968", "H -0.097 1.272 -1.945", "H 1.651 -1.747 -1.373", "H 1.129 -2.214 0.720", "H -1.896 -2.475 -0.647", "H 2.515 -0.966 1.277", "H 2.868 -2.326 1.980", "H -0.726 -0.955 2.931", "H -0.757 -2.434 3.441", "H -0.357 -2.168 1.330", "H 1.826 2.888 -1.459", "H -0.781 0.177 -2.954", "H 0.524 2.777 0.383", "H 0.564 3.736 -1.700"]}, "run_times": ["search by a learned potential (OrbMol-v2) plus a model of solvation (30 atoms): 829 s on 32 vCPUs (AMD EPYC).", "convergence of saddles, with the descents to their ends, by B3LYP-D4 in C-PCM water, in PySCF, 4 runs (30 atoms): 682 to 1,462 s each on 16 vCPUs (AMD EPYC, Intel Xeon).", "relaxation of the lowest candidates by B3LYP-D4 in C-PCM water, in PySCF, 4 runs (30 atoms): 494 to 623 s each on 16 vCPUs (AMD EPYC, Intel Xeon).", "vibrations by B3LYP-D4 in C-PCM water, in PySCF, 6 runs (30 atoms): 549 to 813 s each on 32 vCPUs (AMD EPYC).", "def2-TZVPD single points in PySCF, in four functionals in SMD water, and in ωB97M-V also in C-PCM and a vacuum, 7 runs (30 atoms): 636 to 1,026 s each on 8 vCPUs (AMD EPYC, Intel Xeon).", "search by a learned potential (OrbMol-v2) plus a model of solvation, 3 runs (13 to 17 atoms): 145 to 428 s each on 16 vCPUs (AMD EPYC, Intel Xeon).", "relaxation of the lowest candidates by B3LYP-D4 in C-PCM water, in PySCF, 4 runs (7 to 17 atoms): 12 to 276 s each on 4 vCPUs (AMD EPYC).", "vibrations by B3LYP-D4 in C-PCM water, in PySCF, 3 runs (7 to 13 atoms): 26 to 278 s each on 4 vCPUs (AMD EPYC).", "vibrations by B3LYP-D4 in C-PCM water, in PySCF, 2 runs (14 to 17 atoms): 196 to 212 s each on 16 vCPUs (AMD EPYC).", "search by a learned potential (OrbMol-v2) plus a model of solvation, 2 runs (7 to 8 atoms): 16 to 161 s each on 4 vCPUs (AMD EPYC).", "relaxation of the lowest candidates by B3LYP-D4 in C-PCM water, in PySCF (14 atoms): 173 s on 8 vCPUs (Intel Xeon).", "def2-TZVPD single points in PySCF, in four functionals in SMD water, and in ωB97M-V also in C-PCM and a vacuum, 5 runs (7 to 17 atoms): 30 to 249 s each on 4 vCPUs (AMD EPYC)."]}